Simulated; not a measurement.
{"formula": "SnTeSe4", "space_group": "P2/m", "property": "optical response and colour of a metal", "method": {"name": "r²SCAN+rVV10", "program": "dft", "known_error": "In our tests on 21 metals, its reflectance near 633 nm missed the measured one by 4 percentage points in the median, but by 19 to 28 in copper, TiN and AuAl₂, and in an earlier test by 38 in VN."}, "notes": ["The spectrum is that of independent particles, without local fields or spin–orbit coupling. The free electrons' damping isn't calculated, but taken as 0.1 eV. The transitions between bands are smeared by 0.1 eV, and their lifetimes, which would smooth peaks and dips, are left out.", "A reflectance is a flat surface's at normal incidence, and the colour is that of its mirror reflection in daylight. They and ε are means over polarisations. The film is free-standing and has that mean ε, and the sunlight is AM1.5G. The sphere is far smaller than the wavelength, and a value for a range is a mean over photon energy. The dip is the lowest clear local minimum from 390 to 750 nm, and its place is only rough.", "Local fields would change ε most for light polarised perpendicular to its layers."], "caution": "Some of these results are doubtful; see the notes after them.", "structure": {"cell": {"a": 6.713, "b": 3.881, "c": 6.655, "beta": 109.32}, "sites": [["Sn", "1a", 0, 0, 0], ["Te", "1e", 0.5, 0.5, 0], ["Se", "2m", 0.2383, 0, 0.7379], ["Se", "2n", 0.2399, 0.5, 0.2545]], "relaxed_in": "r²SCAN+rVV10", "starting_structure": "a calculated one from the Alexandria database"}, "values": {"unscreened_plasma_energy_of_free_electrons_eV": null, "polarisation_of_plasmon_and_onset": "none, as they are those of the mean ε", "lowest_plasmon_eV": null, "interband_onset_eV": 0.84, "reflectance_percent": {"450 nm": 48, "550 nm": 45, "633 nm": 42, "650 nm": 41}, "permittivity_at_633_nm": {"ε1": 18, "ε2": 10}, "dip_in_reflectance": {"wavelength_nm": 710, "reflectance_percent": 39}, "interband_ε2": {"0.5 eV": 0.0, "0.75 eV": 0.32, "1 eV": 1.9, "1.25 eV": 4.7, "1.5 eV": 15, "2 eV": 11, "3 eV": 21, "5 eV": 6.8}, "colour_CIELAB": {"L*": 73, "a*": -2, "b*": -3, "C*": 4}, "sunlight_absorbed_by_an_opaque_piece_percent": 56, "daylight_through_a_10_nm_film_percent": 27, "width_of_hyperbolic_range_eV": 0.0, "absorption_of_a_small_sphere_in_water_um2_per_um3": {"400 to 700 nm": 6.7, "700 to 1350 nm": 1.9}, "mean_interband_ε2_from_800_to_2500_nm": 4.3}, "ground_state": {"method": "r²SCAN+rVV10", "program": "dft", "energy_above_hull_meV_per_atom": 19, "magnetic_order": "none"}, "notes_on_the_results": {"notes": ["In this method it is a semimetal, whose few free carriers depend on how the Fermi level is smeared. Their plasma energy comes out about 0.4 eV (0.5 at 20° from a, 0.4 along b and 0.3 at 39° from c), which is too rough to count as a value, and the plasmon gets none either.", "Up to 8 eV, the mean ε₂ of the transitions between bands has local peaks of 15 at 1.5 eV and 25 at 3.2 eV. It first reaches 1 at 0.84 eV.", "At 633 nm, depending on the polarisation, the reflectance runs from 38 to 46%, a contrast of 8 points.", "Between 0.5 and 5 eV, a small sphere of it in water absorbs with its most prominent peak at 1.64 eV, where its cross-section for each volume is 4.4 μm² per μm³ and ε is 12 + 15i for the polarisation that absorbs most. By 5 eV that cross-section has risen further, to 75. The sphere's plasmon needs ε₁ near −3.5 and a small ε₂.", "From 4.61 eV to 5.73 eV, ε₁ is negative for one polarisation and positive for another, and that is the widest of several such stretches. But to count as hyperbolic it has to be larger in size than ε₂ in both, and no such range is 0.05 eV wide. Within that stretch it comes nearest at 5.24 eV, where ε is −3.4 + 7.0i along b and 3.1 + 8.0i at 7° from c.", "The remaining notes are on the crystal's structure and ground state.", "The ground state's bands, in r²SCAN+rVV10, touch or overlap only slightly, and that functional can close a real gap."]}, "run_times": {"this_property": ["r²SCAN+rVV10 single point with independent-particle optics (6 atoms, 384 k-points, 192-point k-mesh for the optics, 94 bands, k·p interpolation between the k-points): 70 s on 4 vCPUs (AMD EPYC)."]}}